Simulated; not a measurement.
{"title": "A matched pair for the selective deposition of Mo: MoO₂Br₂, with no inhibitor, on W(110) and on Si₃N₄", "precursor": "MoO₂Br₂ [dibromodioxomolybdenum]", "co-reactant": "H₂ [hydrogen]", "series": ["Selective deposition: each precursor, with no inhibitor, on two surfaces. The first is bare W(110), and the second is amorphous Si₃N₄ with 4.3 NH₂ and 4.3 NH per nm²"], "method": "Plane-wave PAW DFT, on periodic slabs. Learned potentials quenched any glass and proposed the poses and paths, and r²SCAN+rVV10 refined the lowest, so it gives the structures, bond lengths and charges. The other functionals' energies are single points on those structures, with hybrids only where the slab has a gap. A lower pose or path may exist, and only a few sorts of first reaction were searched.", "known_errors": "Such calculations failed our test of whether they predict a measured selectivity. A kinetic rule, which we fixed beforehand, turned their energies into a call of growth on one surface, on the other, or with no selectivity. It was right for 22 of 50 published cases (44%), where always saying “no selectivity” is right for 25. Of the 25 selective cases it got 6 and had 3 backwards, and it called 9 of the other 25 selective. Where all the functionals agreed it was right for 19 of 38. On 24 further cases it got 11, as does that same guess. This tests the slabs, the energies and that rule together, and says nothing of any one energy's accuracy. The simpler comparisons of rates that are given here weren't tested themselves, and neither they nor the methods' agreement should be read as a forecast of whether or where a film grows. Each surface is one small, ideal patch, which is taken to stay as it is. A rate is that of the most reactive site that was found, however scarce, so a face with few such sites can seem as reactive as one with many. Steps, grain boundaries, dirt, later reactions, the precursor's decomposition in the gas and the growth of nuclei are left out, so a ratio of first steps' rates isn't a film's selectivity. This method's transition states missed our check against measurements: r²SCAN+rVV10 put 18 of 19, mostly of small molecules on silicon and metals, lower against the gas than experiments do, and was off by 0.38 eV on average (76% of their mean size, or 3.7 decades in a rate at 250 °C), and rev-vdW-DF2 by 0.30 eV (59%). A second check judged r²SCAN+rVV10's mean errors by pass marks that we fixed beforehand. Its measurements are mostly of small molecules, and its desorptions mostly of weakly bound ones, near 200 K. The 55 free-energy barriers to desorption from metals were 22% off, mostly too high, which passes, but is no better than guessing one value for all (rev-vdW-DF2 was 30% off, mostly too low, and misses). Without Au and Ag r²SCAN+rVV10's error is 32%, which would miss. The 31 on bare oxides and graphite were 18% off, which passes (rev-vdW-DF2 was 29% off, and misses). The 20 prefactors of desorption were 1.5 decades off, mostly too high, which only just passes, but is no better than guessing one value for all. The 16 free-energy barriers to a first reaction on metals were 26% off, mostly too low, which misses (rev-vdW-DF2 was 26% off, mostly too low, and misses). The 14 free-energy barriers to a layer's decomposition on metals were 51% off, mostly too high, which misses, and is no better than guessing one value for all (rev-vdW-DF2 was 50% off, and misses). The worst was four times too high, in a perfect layer that left its fragments no free site, and 3 more layers gave no value. The 10 chances that a precursor reacts at a collision were 4.2 decades off, too high in 8, which misses, and is no better than guessing one value for all (rev-vdW-DF2 was 4.0 decades off, too high in 8, and misses). About half of those references are our estimates from the dose that saturates a face, whereas the calculation is for its best site. The 12 chances that H₂ or CH₄ reacts at a collision with a metal were 1.6 decades off, too high in 12, which passes (rev-vdW-DF2 was 1.0 decades off, too high in 10, and passes). The 43 full layers' densities were 27% off, which misses. On metals the outcome was right for 42 of 43 molecules that react on heating, and 18 of 27 that leave whole, which misses. Another 5 of its slowest cases hadn't ended. No rate was checked for a precursor of Mo, Ru or Hf, on a native oxide, or for any precursor on a layer. The Si₃N₄ slab isn't in its lowest form. The values here count from the slab as it was prepared, unless they say otherwise.", "definitions": "Energies are electronic ones, in eV, with no zero-point term. A binding energy, a top and a reaction energy count from the surface and the molecule apart, and are negative where they lie lower. A reaction's top is its highest saddle, or what stands in for one, and its products may lie higher still. Its barrier is that top above the whole molecule's bound state, as it's given. No barrier was searched between that state and the gas or a path's start, so the desorption barrier is taken as the binding's size. A reaction's values are those of the site where its path was followed, and its product may lie lower at another. A table of the fastest reaction's rates takes each method's own fastest at each temperature. A star marks what is bound to the surface, and ·H a molecule or ligand that has taken up a hydrogen.", "rates": {"about": "Rates are by transition-state theory, from each named method's energies on r²SCAN+rVV10's structures, with a value for each temperature. The spread is the range of the methods' logarithms. rev-vdW-DF2 and optB88-vdW are close kin, so their agreement shows little. Gases are ideal, with their translation, rigid rotation, symmetry number and spin. Calculated vibrations are r²SCAN+rVV10's harmonic ones, of the whole molecule and of the surface's light atoms that it engages. A small imaginary one counts as real, and any under 50 cm⁻¹ is raised to that. Estimated vibrations come from a rule of ours, which turns a gas's rigid motions into soft vibrations and is fitted to calculated ones, so their prefactors are only typical ones. On 919 calculated states, most of them outside that fit, it misses the free energy's thermal part by 12% on average (about 13-fold in a rate at 280 °C), and by far more with bulky ligands, so it's shifted to match a like calculated state where there is one. Where H₂ meets a precursor's fragment, the estimate for a top or an added product is instead the median of the like calculated ones, which misses those by 7% on average. Every site is taken to cover 0.2 nm², to match the calculated one, to ignore its neighbours and to trap each molecule that strikes it while it's empty. Desorption follows from that by detailed balance. “At once” marks a constant over kT/h, about 10¹³ s⁻¹, where this theory fails and no spread is given. A reaction's rate is how fast an unreacted site is converted for good, if that were its only reaction. A product can fall back until its by-product leaves, or until a further step uses it up, which is assumed to take a second. Only the time that a site spends unreacted is counted, so a rate can exceed that step's. An H atom that splits off an arriving molecule on a metal is assumed not to return. The rate includes the wait for a molecule, so it can't exceed the collisions, and methods that all reach that limit may still differ on the barrier. Tunnelling, other conformers and a weakly bound molecule's free gliding are left out, so the spread isn't the whole error. These are single steps on an ideal face, and not rates of growth.", "celsius": [250, 400, 550], "pressures_Pa": {"precursor": 10, "co-reactant": 100}}, "surfaces": {"W(110)": {"is": "bare W(110)", "work_function_eV": {"r²SCAN+rVV10": 4.99}}, "Si₃N₄": {"is": "amorphous Si₃N₄ with 4.3 NH₂ and 4.3 NH per nm²", "note": "This is one patch of 1.2 nm² of one glass, whose sites differ from each other and from other patches'. Its top has tetrahedra that share an edge, which may be unusually reactive.", "slab's_band_edges_from_the_vacuum_eV": {"r²SCAN+rVV10": {"highest_filled": -4.53, "lowest_empty": -0.76}, "HSE06-D3(BJ)": {"highest_filled": -5.15, "lowest_empty": -0.75}}}}, "precursor_on_the_clean_surfaces": {"Si₃N₄": {"cell": "1.16 nm², 105 atoms before the gas, 1×1 k-points and 540 eV", "whole_molecule": {"held_by": "1 bond between its Mo and the face's N and 2 hydrogen bonds between its O and the face's H", "shortest_distances_Å": {"its Mo to the face's N": 2.26, "its O to the face's H": 2.25}, "its_most_stretched_bond": "Mo–Br, by 6%", "bader_charge_of_the_bound_molecule_e": -0.24, "binding_energy_eV": {"r²SCAN+rVV10": -1.52, "rev-vdW-DF2": -1.35, "optB88-vdW": -1.52, "HSE06-D3(BJ)": -1.79, "spread": "0.44 eV (29%)"}, "vibrations": "calculated", "desorption": {"log10_prefactor_per_second_at_400_C": 17.8, "log10_rate_constant_per_second": {"r²SCAN+rVV10": [4.6, 7.6, 9.4], "rev-vdW-DF2": [6.3, 8.9, 10.5], "optB88-vdW": [4.6, 7.5, 9.4], "HSE06-D3(BJ)": [2.0, 5.5, 7.7], "spread": [4.3, 3.4, 2.8]}}}, "fastest_reaction_by_r²SCAN+rVV10_at_400_C": {"equation": "N–H* + MoO₂Br₂ → N–MoO₂Br* + HBr (one of its paths)", "sort": "exchange of its Br with the face's N–H", "lengths_at_its_top_Å": {"N–H, parting": 2.17, "Mo–Br, parting": 4.52, "Mo–N, forming": 2.0}, "barrier_eV": {"r²SCAN+rVV10": 0.7, "rev-vdW-DF2": 0.6, "optB88-vdW": 0.62, "HSE06-D3(BJ)": 0.6, "spread": "0.10 eV (14%)"}, "top_eV": {"r²SCAN+rVV10": -0.82, "rev-vdW-DF2": -0.74, "optB88-vdW": -0.9, "HSE06-D3(BJ)": -1.19, "ωB97M-V": -0.96, "spread": "0.45 eV (55%)"}, "reaction_energy_with_the_by_product_in_the_gas_eV": {"r²SCAN+rVV10": -0.35, "rev-vdW-DF2": -0.3, "optB88-vdW": -0.39, "HSE06-D3(BJ)": -0.64, "ωB97M-V": -0.5, "spread": "0.34 eV (97%)"}, "desorption_barrier_of_the_by_product_eV": {"r²SCAN+rVV10": 1.13, "rev-vdW-DF2": 1.03, "optB88-vdW": 1.08, "HSE06-D3(BJ)": 1.24, "ωB97M-V": 1.05, "spread": "0.21 eV (19%)"}, "vibrations": "calculated", "log10_prefactor_per_second_at_400_C": 13.8, "notes_on_the_results": {"doubts": ["Bonds other than its own changed too, and the energies include that.", "At its path's end the HBr has given its proton to another atom, so its desorption energy includes its forming again."]}}, "log10_rate_of_the_fastest_reaction_per_site_per_second": {"r²SCAN+rVV10": [4.1, 4.0, 3.8], "rev-vdW-DF2": [4.1, 4.0, 3.7], "optB88-vdW": [4.1, 4.1, 3.9], "HSE06-D3(BJ)": [4.1, 4.1, 4.0], "spread": [0.0, 0.1, 0.3]}, "other_reactions": [{"equation": "N–H* + MoO₂Br₂ → N–MoOBr₂(OH)*", "no_result": "DFT followed it, but its top, its product or its rate was unsound, so its values are left out. As calculated it wasn't clearly faster than those that are given, though it might be."}, {"equation": "N–H* + MoO₂Br₂ → N–MoO₂Br* + HBr (one of its paths)", "r²SCAN+rVV10": {"reaction_energy_with_the_by_product_in_the_gas_eV": -0.06, "the_same_with_the_product_settled_to_a_lower_form_which_the_rates_do_not_use_eV": -0.19}, "notes_on_the_results": {"doubts": ["At its path's end the HBr has given its proton to another atom, so its desorption energy includes its forming again."]}}, {"equation": "MoO₂Br₂ → MoO₂Br₂*, with new covalent bonds", "doubts": ["Some of these results are doubtful; see the notes after them."], "r²SCAN+rVV10": {"top_eV": -0.27, "reaction_energy_eV": -1.52}, "notes_on_the_results": {"doubts": ["At 400 °C its product mostly falls back.", "Its reaction energy is that of a lower form of the product, to which no way was calculated."]}}]}}, "co_reactant_on_the_clean_surface": {"W(110)": {"cell": "1.13 nm², 64 atoms before the gas, 3×3 k-points and 510 eV", "doubts": ["Some of these results are doubtful; see the notes after them."], "whole_molecule": {"held_by": "2 bonds between its H and the face's W", "shortest_distances_Å": {"its H to the face's W": 1.87}, "its_most_stretched_bond": "H–H, by 21%", "bader_charge_of_the_bound_molecule_e": -0.18, "binding_energy_eV": {"r²SCAN+rVV10": -0.57, "rev-vdW-DF2": -0.42, "optB88-vdW": -0.35, "spread": "0.22 eV (39%)"}, "vibrations": "calculated", "desorption": {"log10_prefactor_per_second_at_400_C": 14.6, "log10_rate_constant_per_second": {"r²SCAN+rVV10": [9.7, 10.8, 11.5], "rev-vdW-DF2": [11.1, 11.9, 12.4], "optB88-vdW": [11.8, 12.5, 12.8], "spread": [2.1, 1.7, 1.3]}}}, "fastest_reaction_by_r²SCAN+rVV10_at_400_C": {"equation": "H₂ → H* + H*", "doubts": ["Some of these results are doubtful; see the notes after them."], "sort": "scission of its H–H bond", "lengths_at_its_top_Å": {"H–H, parting": 1.04}, "bader_charge_of_the_gas's_atoms_at_its_end_e": -0.98, "barrier_eV": {"r²SCAN+rVV10": 0.03, "rev-vdW-DF2": 0.04, "optB88-vdW": 0.05, "spread": "0.02 eV"}, "top_eV": {"r²SCAN+rVV10": -0.55, "rev-vdW-DF2": -0.38, "optB88-vdW": -0.3, "spread": "0.25 eV (45%)"}, "reaction_energy_eV": {"r²SCAN+rVV10": -1.77, "rev-vdW-DF2": -1.44, "optB88-vdW": -1.34, "spread": "0.43 eV (24%)"}, "vibrations": "calculated", "log10_prefactor_per_second_at_400_C": 13.0, "notes_on_the_results": {"doubts": ["By r²SCAN+rVV10 at 400 °C its H could return within a second, so its rate holds only if that H is carried off."]}}, "log10_rate_of_the_fastest_reaction_per_site_per_second": {"r²SCAN+rVV10": [6.2, 6.2, 6.1], "rev-vdW-DF2": [6.2, 6.1, 6.0], "optB88-vdW": [6.2, 6.0, 5.8], "spread": [0.0, 0.2, 0.3]}, "notes_on_the_results": {"doubts": ["The bound molecule has a bond far longer than in the gas (H–H, by 21%), so it's only loosely called whole."]}}}, "co_reactant_on_what_the_precursor_leaves_at_250_C": {"Si₃N₄": {"the_fragment": "It's the product of N–H* + MoO₂Br₂ → N–MoO₂Br* + HBr. The fragment is taken as given. By r²SCAN+rVV10 at 250 °C and 10 Pa it forms at 10^4.1 s⁻¹ for each site. That first reaction has doubts of its own. An atom that is called the face's may be the fragment's.", "cell": "1.16 nm², 108 atoms before the gas, 1×1 k-points and 540 eV", "whole_molecule": {"held_by": "no bond or hydrogen bond, going by distances", "shortest_distances_Å": {"its H to the face's N": 2.84}, "bader_charge_of_the_bound_molecule_e": -0.01, "binding_energy_eV": {"r²SCAN+rVV10": -0.1, "rev-vdW-DF2": -0.11, "optB88-vdW": -0.13, "HSE06-D3(BJ)": -0.13, "ωB97M-V": -0.12, "spread": "0.03 eV (30%)"}, "vibrations": "calculated", "desorption": {"log10_prefactor_per_second_at_400_C": 12.6, "log10_rate_constant_per_second": {"r²SCAN+rVV10": [12.8, 12.7, 12.7], "rev-vdW-DF2": [12.7, 12.7, 12.6], "optB88-vdW": [12.4, 12.5, 12.5], "HSE06-D3(BJ)": [12.4, 12.5, 12.5], "ωB97M-V": [12.6, 12.6, 12.6], "spread": [0.4, 0.2, 0.2]}}}, "fastest_reaction_by_r²SCAN+rVV10_at_400_C": {"equation": "MoO₂Br* + H₂ → MoHO₂* + HBr", "sort": "transfer of its hydrogen to the fragment's Br", "lengths_at_its_top_Å": {"H–H, parting": 2.0, "Mo–Br, parting": 3.35, "Mo–H, forming": 1.73}, "barrier_eV": {"r²SCAN+rVV10": 1.08, "rev-vdW-DF2": 1.13, "optB88-vdW": 1.17, "HSE06-D3(BJ)": 1.03, "ωB97M-V": 1.14, "spread": "0.14 eV (13%)"}, "top_eV": {"r²SCAN+rVV10": 0.98, "rev-vdW-DF2": 1.03, "optB88-vdW": 1.04, "HSE06-D3(BJ)": 0.9, "ωB97M-V": 1.02, "spread": "0.14 eV (14%)"}, "reaction_energy_with_the_by_product_in_the_gas_eV": {"r²SCAN+rVV10": 1.45, "rev-vdW-DF2": 1.37, "optB88-vdW": 1.45, "HSE06-D3(BJ)": 1.34, "ωB97M-V": 1.26, "spread": "0.19 eV (13%)"}, "desorption_barrier_of_the_by_product_eV": {"r²SCAN+rVV10": 0.9, "rev-vdW-DF2": 0.79, "optB88-vdW": 0.85, "HSE06-D3(BJ)": 1.01, "ωB97M-V": 0.87, "spread": "0.22 eV (24%)"}, "vibrations": "calculated", "log10_prefactor_per_second_at_400_C": 9.8, "notes_on_the_results": {"doubts": ["At its path's end the HBr has given its proton to another atom, so its desorption energy includes its forming again."]}}, "log10_rate_of_the_fastest_reaction_per_site_per_second": {"r²SCAN+rVV10": [-8.0, -5.4, -3.9], "rev-vdW-DF2": [-8.2, -5.7, -4.1], "optB88-vdW": [-8.4, -5.8, -4.2], "HSE06-D3(BJ)": [-7.1, -4.8, -3.3], "ωB97M-V": [-8.2, -5.7, -4.1], "spread": [1.3, 1.0, 0.9]}, "other_reactions": [{"equation": "MoO₂Br* + H₂ → MoHOBr(OH)*", "r²SCAN+rVV10": {"top_eV": 1.84, "reaction_energy_eV": 0.59}, "notes_on_the_results": {"doubts": ["At 400 °C its product mostly falls back.", "A path with a saddle 0.11 eV lower was passed over, for its poorer product or its other stages."]}}]}}, "comparison": {"about": "These are calculated steps on ideal slabs, and no forecast of whether or where a film grows, even where the methods agree. A rule that we built on such steps called 22 of 50 published cases of selective deposition rightly (44%), where always saying “no selectivity” gets 25. What follows comes from the same states as the rates above. The precursor's uptake is how often an empty site gains it for at least a second. Where the bound molecule stays that long, every collision is assumed to count, less any that a calculated saddle before that state turns back. Otherwise it's the collisions times the chance of its likeliest reaction that leaves its central atom there. It has a range where a product can fall back or carry that atom off, or where the whole molecule, if it ignored its neighbours, would fill most sites but leaves within a second, as the further step that uses that state up takes a second or no time. Where r²SCAN+rVV10 has a by-product leave within that second, its calculated exit is the further step, and gives no range.", "log10_of_the_precursor's_uptake_on_W(110)_over_that_on_Si₃N₄": {"r²SCAN+rVV10": [0.0, 0.0, 0.2], "rev-vdW-DF2": [0.0, 0.1, 0.3], "optB88-vdW": [0.0, 0.0, 0.1], "spread": [0.0, 0.1, 0.2]}, "at_400_C": "By r²SCAN+rVV10, on W(110) the precursor binds by 5.6 eV and stays, and is assumed to be taken up at every collision, which is an upper limit, as any barrier on its way in is left out. On Si₃N₄ the precursor is taken up by reacting (N–H* + MoO₂Br₂ → N–MoO₂Br* + HBr (one of its paths)), at about 10^4 s⁻¹. Its calculated uptake is within tenfold on the two by all 3 methods. It's over 1 s⁻¹ on both by all 3 methods."}, "run_times": {"about": "Measured hours of all the calculations that this pair draws on, most of which other records share. A card is a GPU.", "programs": ["dft", "dft", "PET-MAD-S 1.6.0", "simple-dftd3 1.7"], "r²SCAN+rVV10": {"core_hours": 1225.97}, "rev-vdW-DF2": {"core_hours": 40.93}, "optB88-vdW": {"core_hours": 31.91}, "HSE06-D3(BJ)": {"core_hours": 10.69, "card_hours": 0.07}, "ωB97M-V": {"core_hours": 28.98, "card_hours": 0.06}, "searches, and other runs": {"core_hours": 167.88, "card_hours": 0.11}}}